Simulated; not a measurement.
{"formula": "Na2NiGaF7", "space_group": "Imma", "property": "infrared spectrum", "method": {"name": "r²SCAN+U (U = 2.4 eV on Ni), from the harmonic vibrations at Γ and the Born charges, with those charges from Berry phases, and with the electronic permittivity in HSE06", "program": "dft", "known_error": "In our tests of r²SCAN on 200 measured infrared and Raman lines of 41 crystals, half of the frequencies were within 1.6% and nine in ten within 7%, soft ones worst, but no intensity was compared with a measurement; none of those tests was on a magnet."}, "notes": ["In our tests HSE06's electronic permittivity was 5% below the measured one in MnO, and 7 to 25% below PBEsol+U's in four oxides.", "By symmetry, the optical modes are 6Ag + 4B1g + 5B2g + 6B3g, seen in Raman spectra alone; 13B1u + 11B2u + 10B3u, seen in infrared spectra alone; and 8Au, seen in neither.", "Only a few kinds of bond are examined in naming a mode's motion, so it may also stretch others.", "The lines are at their harmonic, transverse frequencies. Stability away from Γ wasn't calculated. Intensities are areas, averaged over directions and for a mole of the formula as it's written. A relative one has the largest as 100, and is null where symmetry forbids the line. Brackets give the direction of the field that is absorbed. Only the main shares of the kinetic energy are given.", "The remaining notes are on the crystal's structure and ground state.", "In our tests on five chlorides and bromides, the gap in r²SCAN with a U was up to 1.5 eV too narrow. We have tested no fluoride, whose gap may be several eV too narrow.", "r²SCAN+U can choose the wrong magnetic order, or give one to a crystal that really has none."], "caution": "Some of these results are doubtful; see the notes after them.", "structure": {"cell": {"a": 7.131, "b": 10.194, "c": 7.409}, "sites": [["Na", "4a", 0, 0, 0], ["Na", "4c", 0.25, 0.25, 0.25], ["Ni", "4d", 0.25, 0.25, 0.75], ["Ga", "4b", 0, 0, 0.5], ["F", "4e", 0, 0.25, 0.8609], ["F", "8h", 0, 0.0881, 0.2721], ["F", "16j", 0.196, 0.115, 0.563]], "relaxed_in": "r²SCAN+U (U = 2.4 eV on Ni)", "starting_structure": "a calculated one from the Materials Project"}, "values": {"infrared_active_lines": 34, "strongest_line_cm-1": 528, "its_intensity_km_per_mol": 340, "total_intensity_km_per_mol": 2197, "highest_polar_longitudinal_frequency_cm-1": 610, "lines": [{"frequency_cm-1": 2, "symmetry": "B1u (∥ c)", "relative_intensity": 8, "raman_active": false, "kinetic_energy": "Na 94%"}, {"frequency_cm-1": 29, "symmetry": "B3u (∥ a)", "relative_intensity": 0, "raman_active": false, "kinetic_energy": "Na 96%"}, {"frequency_cm-1": 36, "symmetry": "B2u (∥ b)", "relative_intensity": 18, "raman_active": false, "kinetic_energy": "Na 78%, F 16%"}, {"frequency_cm-1": 54, "symmetry": "B1g", "relative_intensity": null, "raman_active": true, "kinetic_energy": "F 100%"}, {"frequency_cm-1": 97, "symmetry": "B3g", "relative_intensity": null, "raman_active": true, "kinetic_energy": "F 100%"}, {"frequency_cm-1": 98, "symmetry": "B1u (∥ c)", "relative_intensity": 26, "raman_active": false, "kinetic_energy": "Na 87%"}, {"frequency_cm-1": 101, "symmetry": "Au", "relative_intensity": null, "raman_active": false, "kinetic_energy": "Na 85%"}, {"frequency_cm-1": 107, "symmetry": "B2u (∥ b)", "relative_intensity": 10, "raman_active": false, "kinetic_energy": "F 46%, Ga 36%"}, {"frequency_cm-1": 112, "symmetry": "B3u (∥ a)", "relative_intensity": 5, "raman_active": false, "kinetic_energy": "Na 55%, F 27%, Ni 17%"}, {"frequency_cm-1": 114, "symmetry": "B2u (∥ b)", "relative_intensity": 5, "raman_active": false, "kinetic_energy": "Na 57%, F 25%"}, {"frequency_cm-1": 115, "symmetry": "Au", "relative_intensity": null, "raman_active": false, "kinetic_energy": "Ga 39%, F 35%, Na 23%"}, {"frequency_cm-1": 121, "symmetry": "B1u (∥ c)", "relative_intensity": 3, "raman_active": false, "kinetic_energy": "F 49%, Ga 39%"}, {"frequency_cm-1": 129, "symmetry": "B3g", "relative_intensity": null, "raman_active": true, "kinetic_energy": "F 100%"}, {"frequency_cm-1": 132, "symmetry": "B2g", "relative_intensity": null, "raman_active": true, "kinetic_energy": "F 100%"}, {"frequency_cm-1": 137, "symmetry": "B3u (∥ a)", "relative_intensity": 26, "raman_active": false, "kinetic_energy": "Na 87%"}, {"frequency_cm-1": 138, "symmetry": "B1u (∥ c)", "relative_intensity": 2, "raman_active": false, "kinetic_energy": "F 56%, Na 22%"}, {"frequency_cm-1": 140, "symmetry": "B3u (∥ a)", "relative_intensity": 0, "raman_active": false, "kinetic_energy": "F 40%, Na 35%, Ni 24%"}, {"frequency_cm-1": 149, "symmetry": "Au", "relative_intensity": null, "raman_active": false, "kinetic_energy": "Na 81%"}, {"frequency_cm-1": 156, "symmetry": "Ag", "relative_intensity": null, "raman_active": true, "kinetic_energy": "F 100%"}, {"frequency_cm-1": 163, "symmetry": "B2u (∥ b)", "relative_intensity": 9, "raman_active": false, "kinetic_energy": "F 51%, Na 35%"}, {"frequency_cm-1": 174, "symmetry": "B1g", "relative_intensity": null, "raman_active": true, "kinetic_energy": "F 100%"}, {"frequency_cm-1": 175, "symmetry": "B1u (∥ c)", "relative_intensity": 5, "raman_active": false, "kinetic_energy": "Na 70%"}, {"frequency_cm-1": 179, "symmetry": "Au", "relative_intensity": null, "raman_active": false, "kinetic_energy": "Ni 51%, F 44%"}, {"frequency_cm-1": 180, "symmetry": "B3u (∥ a)", "relative_intensity": 19, "raman_active": false, "kinetic_energy": "Ni 45%, F 38%"}, {"frequency_cm-1": 191, "symmetry": "B2u (∥ b)", "relative_intensity": 9, "raman_active": false, "kinetic_energy": "F 76%, Na 16%"}, {"frequency_cm-1": 194, "symmetry": "B1u (∥ c)", "relative_intensity": 1, "raman_active": false, "kinetic_energy": "F 45%, Ni 25%, Na 25%"}, {"frequency_cm-1": 194, "symmetry": "B2g", "relative_intensity": null, "raman_active": true, "kinetic_energy": "F 100%"}, {"frequency_cm-1": 197, "symmetry": "Au", "relative_intensity": null, "raman_active": false, "kinetic_energy": "F 97%"}, {"frequency_cm-1": 224, "symmetry": "B3u (∥ a)", "relative_intensity": 30, "raman_active": false, "kinetic_energy": "F 49%, Ni 33%, Ga 17%"}, {"frequency_cm-1": 224, "symmetry": "Ag", "relative_intensity": null, "raman_active": true, "kinetic_energy": "F 100%"}, {"frequency_cm-1": 226, "symmetry": "B2u (∥ b)", "relative_intensity": 28, "raman_active": false, "kinetic_energy": "F 46%, Na 25%, Ga 25%"}, {"frequency_cm-1": 233, "symmetry": "Au", "relative_intensity": null, "raman_active": false, "kinetic_energy": "F 79%, Ni 17%"}, {"frequency_cm-1": 236, "symmetry": "B3u (∥ a)", "relative_intensity": 0, "raman_active": false, "kinetic_energy": "F 92%"}, {"frequency_cm-1": 240, "symmetry": "B1u (∥ c)", "relative_intensity": 10, "raman_active": false, "kinetic_energy": "F 53%, Ga 21%, Na 19%"}, {"frequency_cm-1": 251, "symmetry": "B3g", "relative_intensity": null, "raman_active": true, "kinetic_energy": "F 100%"}, {"frequency_cm-1": 256, "symmetry": "B1g", "relative_intensity": null, "raman_active": true, "kinetic_energy": "F 100%"}, {"frequency_cm-1": 279, "symmetry": "B1u (∥ c)", "relative_intensity": 2, "raman_active": false, "kinetic_energy": "F 70%"}, {"frequency_cm-1": 285, "symmetry": "B2u (∥ b)", "relative_intensity": 18, "raman_active": false, "kinetic_energy": "F 85%"}, {"frequency_cm-1": 299, "symmetry": "Ag", "relative_intensity": null, "raman_active": true, "kinetic_energy": "F 100%"}, {"frequency_cm-1": 300, "symmetry": "B2g", "relative_intensity": null, "raman_active": true, "kinetic_energy": "F 100%"}, {"frequency_cm-1": 312, "symmetry": "B1u (∥ c)", "relative_intensity": 13, "raman_active": false, "kinetic_energy": "Na 32%, F 31%, Ni 30%"}, {"frequency_cm-1": 315, "symmetry": "B3g", "relative_intensity": null, "raman_active": true, "kinetic_energy": "F 100%"}, {"frequency_cm-1": 317, "symmetry": "Ag", "relative_intensity": null, "raman_active": true, "kinetic_energy": "F 100%"}, {"frequency_cm-1": 320, "symmetry": "B2u (∥ b)", "relative_intensity": 24, "raman_active": false, "kinetic_energy": "Na 37%, Ni 29%, Ga 18%"}, {"frequency_cm-1": 354, "symmetry": "B1u (∥ c)", "relative_intensity": 1, "raman_active": false, "kinetic_energy": "F 34%, Ga 27%, Ni 24%"}, {"frequency_cm-1": 356, "symmetry": "B2u (∥ b)", "relative_intensity": 1, "raman_active": false, "kinetic_energy": "F 35%, Ga 28%, Ni 23%"}, {"frequency_cm-1": 393, "symmetry": "B1u (∥ c)", "relative_intensity": 59, "raman_active": false, "kinetic_energy": "Ni 56%, F 34%", "motion": "stretches Ni–F"}, {"frequency_cm-1": 394, "symmetry": "B3u (∥ a)", "relative_intensity": 30, "raman_active": false, "kinetic_energy": "F 35%, Ga 35%, Ni 28%"}, {"frequency_cm-1": 397, "symmetry": "B3g", "relative_intensity": null, "raman_active": true, "kinetic_energy": "F 100%", "motion": "stretches Ga–F"}, {"frequency_cm-1": 397, "symmetry": "Au", "relative_intensity": null, "raman_active": false, "kinetic_energy": "Ga 39%, F 37%, Ni 21%"}, {"frequency_cm-1": 414, "symmetry": "B2g", "relative_intensity": null, "raman_active": true, "kinetic_energy": "F 100%", "motion": "stretches Ni–F"}, {"frequency_cm-1": 419, "symmetry": "Ag", "relative_intensity": null, "raman_active": true, "kinetic_energy": "F 100%", "motion": "stretches Ga–F"}, {"frequency_cm-1": 440, "symmetry": "B1g", "relative_intensity": null, "raman_active": true, "kinetic_energy": "F 100%", "motion": "stretches Ga–F and Ni–F"}, {"frequency_cm-1": 455, "symmetry": "B2u (∥ b)", "relative_intensity": 0, "raman_active": false, "kinetic_energy": "F 77%, Ga 22%", "motion": "stretches Ga–F"}, {"frequency_cm-1": 467, "symmetry": "B1u (∥ c)", "relative_intensity": 59, "raman_active": false, "kinetic_energy": "F 79%, Ga 17%", "motion": "stretches Ga–F"}, {"frequency_cm-1": 497, "symmetry": "B3u (∥ a)", "relative_intensity": 80, "raman_active": false, "kinetic_energy": "F 81%, Ni 18%", "motion": "stretches Ni–F"}, {"frequency_cm-1": 528, "symmetry": "B2u (∥ b)", "relative_intensity": 100, "raman_active": false, "kinetic_energy": "F 84%", "motion": "stretches Ga–F"}, {"frequency_cm-1": 533, "symmetry": "B1u (∥ c)", "relative_intensity": 20, "raman_active": false, "kinetic_energy": "F 84%", "motion": "stretches Ga–F"}, {"frequency_cm-1": 559, "symmetry": "Au", "relative_intensity": null, "raman_active": false, "kinetic_energy": "F 86%", "motion": "stretches Ga–F and Ni–F"}, {"frequency_cm-1": 565, "symmetry": "B2g", "relative_intensity": null, "raman_active": true, "kinetic_energy": "F 100%", "motion": "stretches Ni–F"}, {"frequency_cm-1": 575, "symmetry": "B3u (∥ a)", "relative_intensity": 25, "raman_active": false, "kinetic_energy": "F 87%", "motion": "stretches Ga–F and Ni–F"}, {"frequency_cm-1": 580, "symmetry": "B3g", "relative_intensity": null, "raman_active": true, "kinetic_energy": "F 100%", "motion": "stretches Ga–F and Ni–F"}, {"frequency_cm-1": 603, "symmetry": "Ag", "relative_intensity": null, "raman_active": true, "kinetic_energy": "F 100%", "motion": "stretches Ga–F and Ni–F"}]}, "ground_state": {"method": "r²SCAN+U", "program": "dft", "energy_above_hull_meV_per_atom": 3, "magnetic_order": "antiferromagnetic"}, "notes_on_the_results": {"notes": ["The Born charges, as means over directions and each element's atoms, are 1.11 for Na, 2.06 for Ni, 2.96 for Ga and −1.03 for F. A line's dipole needn't follow from the mean Born charges, since their principal values run from −1.63 to −0.69 for F.", "The polar mode at 2 cm⁻¹ is so soft that a small error in the forces would move it far.", "The lowest vibration at Γ, at 2 cm⁻¹, is too near zero to tell whether the crystal would distort."]}, "run_times": {"this_property": ["r²SCAN+U finite-difference Γ-point phonons with their ground state (22 atoms, 45 k-points, spin-polarised): 6.4 min on 16 vCPUs (AMD EPYC).", "r²SCAN+U single point with Berry-phase polarisation, 22 runs (22 atoms, 4×4×4 k-mesh, spin-polarised): 12 to 35 s each on 16 vCPUs (AMD EPYC), summing to 7.5 min.", "HSE06 single point (22 atoms, 2×2×2 k-mesh, spin-polarised): 28 s on 16 vCPUs (AMD EPYC).", "HSE06 DFPT permittivity and Born charges with their ground state (22 atoms, 2×2×2 k-mesh, further k-points of its own for the field's response, spin-polarised): 2.9 min on 16 vCPUs (AMD EPYC).", "Together these used 4.6 vCPU-hours."]}}